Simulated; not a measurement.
{"material": "amorphous SiO₂/largely crystalline HfO₂ with an oxide layer of 75% Ce and 25% Ta", "family": "dipole layers between amorphous silica and largely crystalline hafnia", "design": {"dopant": "Ce", "codopant": "Ta", "share": 25}, "added_cations_1e14_per_cm2": {"Ce": 5.44, "Ta": 1.81}, "method": "Learned potentials made this structure. NEP89 quenched the two films, and PET-MAD relaxed them, and then, with every mass set to 25 u, melted the middle of the stack at 5000 K, held it at 3200 K for 4.5 ps, cooled it to 1400 K in 9 ps and then to 100 K, and relaxed it. r²SCAN at 500 eV (PAW, Γ point, dipole correction) then relaxed it for up to 12 steps, towards 0.12 eV/Å. Atoms tagged 0 stayed where the potentials put them, and those tagged 2 moved as one body. The undoped stacks' and crystalline oxides' values were calculated beforehand in the DFT code, with the same PAW files. A threshold shift is the vacuum step of a blank, which is the same stack with a layer of HfO₂, less this stack's.", "check_against_measurements": "This method missed its check: for six elements, differences between mean shifts were 0.32 V off, where 0.25 was allowed and predicting no change gives 0.44. That supports a large change's direction, and not its size. The other quantities are unchecked. No measured shift was compared for Ce.", "limits": "There is no silicon channel, gate metal or fixed charge, and the layer was put at the interface by hand. The potentials have no explicit long-range electrostatics. PET-MAD's energies favour large dipoles more than r²SCAN's do, so it probably exaggerates differences between layers. The slab's free faces can set its gap. The melt's height is fixed by an assumed volume for each oxide, which the added thickness mostly repeats.", "note": "This is one small glass. Its step scatters from glass to glass by 0.6 to 1.2 V, depending on the layer, so only the mean of many is a prediction. A state's shares are as the DFT code divides it among the atoms, and another division would give other shares.", "zero_of_the_shifts": "The blank only adds HfO₂ to HfO₂, which should shift nothing, yet its vacuum step lies 0.26 ± 0.05 V from that of the stack with no layer, for an unknown cause. So the zero of these shifts is unsure by about that much, and those from the blank were mostly more negative than the measured ones.", "threshold_shift_of_all_cells_V": {"mean": -0.373, "standard_error": 0.055, "cells": 120, "mean_from_the_stack_with_no_layer": -0.098}, "r2SCAN": {"vacuum_step_hafnia_less_silica_eV": -1.201, "slab_gap_eV": 1.729, "highest_filled_state_shares": {"O": 0.95, "Si": 0.0, "Hf": 0.04, "Ce": 0.01, "Ta": 0.0}, "lowest_empty_state_shares": {"O": 0.04, "Si": 0.0, "Hf": 0.0, "Ce": 0.96, "Ta": 0.0}, "threshold_shift_V": -0.181, "largest_force_left_eV_per_angstrom": 0.076, "dopants": {"Ce": {"effective_coordination_number": 5.52, "oxygen_bond_angstrom": 2.255, "share_of_its_oxygens_on_Si": 0.21, "share_of_its_oxygens_on_Hf": 0.61}, "Ta": {"effective_coordination_number": 4.97, "oxygen_bond_angstrom": 1.938, "share_of_its_oxygens_on_Si": 0.0, "share_of_its_oxygens_on_Hf": 0.64}}, "Si_O_Si_bridges": 45, "oxygens_on_one_Si": 6, "O_O_bonds": 0}, "structure_from_the_learned_potentials": {"cell_angstrom": [10.5, 10.5, 30.0], "elements": "O O O O O O O O Si O Si O O O Si O Si O O Si O Si O O Si Si Si O O O Si O O O Si O Si O O O Si O O O O O O O O Si Si Si Si O Si O O O O Si O O Si O Si O Si O O O Si Si Hf O O Hf Hf O O O O Hf O O O O O Hf O Hf O O O O Hf O O Hf O Hf O Hf O O O O O O Hf O O O O Hf Hf Hf O Hf O O Hf O O O Hf O Hf O O O Hf Hf O O Hf O Hf O O O Hf O Hf O Ce O Ta O O Ce O O O O O Ce O Ce O O O O Ce Ce O Ta O O O", "tags": "0010101011011011001010000001111001010101011010001010001011110011101010112121222212122121111211212112121222112222121121221121221221221121111212111111111111111111111111111", "positions_angstrom": [[5.346, 7.885, 5.771], [6.791, 5.822, 6.172], [6.702, 10.069, 10.52], [0.037, 2.566, 6.987], [5.92, 5.602, 12.491], [3.437, 4.273, 8.406], [8.626, 5.591, 12.366], [1.665, 0.792, 6.019], [3.732, 8.949, 11.641], [7.148, 1.977, 10.63], [1.586, 2.216, 6.781], [7.301, 4.806, 10.272], [8.751, 8.434, 10.767], [2.336, 8.826, 7.517], [7.677, 0.676, 9.829], [1.764, 3.51, 10.207], [7.77, 0.373, 6.62], [4.191, 5.452, 6.147], [7.331, 3.427, 12.684], [1.474, 7.513, 7.994], [5.176, 1.961, 12.477], [8.383, 5.905, 6.441], [7.542, 0.557, 8.215], [5.347, 9.317, 7.967], [9.937, 8.491, 6.231], [5.214, 8.133, 9.082], [2.143, 9.734, 6.156], [0.458, 4.218, 12.346], [4.637, 8.202, 12.723], [4.006, 8.593, 10.07], [9.821, 9.633, 11.096], [5.153, 6.782, 8.167], [8.458, 3.424, 8.306], [2.572, 2.426, 12.418], [2.932, 2.97, 9.221], [3.548, 0.039, 11.793], [5.375, 6.476, 6.57], [9.738, 6.797, 14.857], [8.534, 5.994, 8.066], [2.315, 8.181, 11.985], [9.028, 3.075, 6.808], [7.398, 0.834, 13.19], [9.854, 4.991, 10.08], [8.937, 9.77, 6.321], [0.316, 6.802, 11.756], [9.098, 7.178, 5.694], [3.725, 9.862, 5.715], [1.899, 6.135, 7.214], [9.213, 0.447, 10.347], [8.52, 4.809, 9.177], [7.201, 8.642, 11.14], [2.922, 4.879, 6.975], [5.168, 9.394, 6.339], [10.449, 7.977, 7.686], [7.178, 9.871, 13.94], [0.84, 8.941, 5.452], [6.345, 7.657, 10.186], [0.639, 9.149, 10.288], [10.212, 9.664, 12.658], [1.932, 3.798, 11.798], [6.382, 10.398, 5.906], [2.355, 1.893, 8.167], [1.246, 7.759, 10.843], [3.98, 2.171, 10.171], [6.775, 1.991, 12.233], [8.192, 1.866, 6.112], [3.808, 1.63, 11.711], [2.261, 3.598, 6.183], [1.759, 7.035, 9.512], [8.988, 4.465, 5.957], [10.046, 5.375, 11.65], [7.23, 4.874, 11.924], [4.017, 2.475, 24.123], [8.044, 7.648, 17.005], [2.728, 4.228, 24.493], [8.22, 9.738, 17.048], [1.351, 4.227, 23.023], [0.229, 9.478, 22.726], [8.009, 5.97, 22.532], [8.003, 9.472, 22.532], [4.149, 4.182, 20.678], [4.013, 9.475, 24.124], [8.382, 4.625, 16.38], [5.482, 5.976, 22.725], [5.168, 7.725, 24.544], [9.423, 7.744, 20.685], [2.755, 9.476, 22.54], [5.594, 4.195, 19.238], [1.643, 4.249, 20.784], [0.414, 4.291, 19.026], [4.376, 2.419, 18.767], [7.973, 7.724, 24.484], [6.846, 0.657, 20.857], [9.473, 2.804, 18.644], [1.35, 7.728, 23.025], [4.16, 0.703, 20.592], [2.722, 0.726, 24.495], [2.943, 9.566, 20.352], [1.625, 7.794, 20.875], [4.019, 5.975, 24.121], [9.465, 4.321, 20.602], [6.602, 4.227, 23.018], [0.407, 4.934, 16.965], [10.414, 7.728, 24.548], [5.169, 4.226, 24.546], [2.725, 7.728, 24.496], [3.868, 1.533, 15.939], [6.947, 2.526, 19.037], [9.262, 9.475, 24.116], [2.759, 5.979, 22.54], [0.231, 2.478, 22.727], [5.478, 9.478, 22.728], [4.293, 5.782, 18.729], [9.264, 2.476, 24.116], [5.65, 0.763, 19.137], [0.187, 0.749, 18.894], [5.165, 0.727, 24.547], [2.931, 2.43, 20.377], [7.972, 0.728, 24.481], [10.412, 0.726, 24.545], [0.354, 7.803, 19.189], [9.595, 0.759, 17.121], [7.975, 4.229, 24.494], [2.739, 4.032, 17.47], [6.595, 0.727, 23.015], [8.006, 2.484, 22.533], [8.185, 9.412, 20.447], [0.234, 5.978, 22.732], [10.416, 4.225, 24.547], [1.628, 0.724, 20.894], [1.348, 0.727, 23.023], [9.263, 5.974, 24.119], [9.374, 0.788, 20.412], [1.658, 6.114, 18.971], [6.598, 7.727, 23.015], [6.848, 5.829, 18.927], [3.054, 5.977, 20.433], [6.892, 7.74, 20.833], [9.466, 9.339, 18.742], [2.757, 2.473, 22.541], [8.222, 6.034, 20.413], [5.479, 2.478, 22.727], [8.355, 2.604, 20.474], [4.084, 7.813, 20.298], [4.0, 9.821, 15.962], [2.04, 9.59, 15.146], [9.365, 6.277, 16.612], [6.896, 4.229, 20.909], [9.571, 6.085, 18.777], [4.063, 6.181, 13.386], [6.93, 9.51, 18.814], [4.344, 9.82, 18.412], [2.949, 5.027, 12.056], [2.214, 6.824, 14.618], [5.788, 9.809, 14.792], [5.507, 7.636, 18.575], [7.181, 8.742, 12.755], [8.001, 2.652, 16.906], [4.194, 7.688, 16.708], [1.511, 9.595, 18.881], [3.882, 4.644, 15.177], [1.436, 2.38, 18.958], [0.535, 8.44, 14.32], [2.342, 6.099, 16.656], [5.826, 3.759, 17.085], [4.1, 3.292, 16.482], [0.487, 7.56, 17.036], [8.393, 9.649, 15.013], [6.823, 0.799, 17.079]]}, "structure_after_r2SCAN": {"cell_angstrom": [10.5, 10.5, 30.0], "elements": "O O O O O O O O Si O Si O O O Si O Si O O Si O Si O O Si Si Si O O O Si O O O Si O Si O O O Si O O O O O O O O Si Si Si Si O Si O O O O Si O O Si O Si O Si O O O Si Si Hf O O Hf Hf O O O O Hf O O O O O Hf O Hf O O O O Hf O O Hf O Hf O Hf O O O O O O Hf O O O O Hf Hf Hf O Hf O O Hf O O O Hf O Hf O O O Hf Hf O O Hf O Hf O O O Hf O Hf O Ce O Ta O O Ce O O O O O Ce O Ce O O O O Ce Ce O Ta O O O", "tags": "0010101011011011001010000001111001010101011010001010001011110011101010112121222212122121111211212112121222112222121121221121221221221121111212111111111111111111111111111", "positions_angstrom": [[5.346, 7.885, 5.771], [6.791, 5.822, 6.172], [6.768, 10.188, 10.536], [0.037, 2.566, 6.987], [5.982, 5.843, 12.399], [3.437, 4.273, 8.406], [8.649, 5.602, 12.347], [1.665, 0.792, 6.019], [3.696, 9.17, 11.593], [7.173, 2.096, 10.568], [1.586, 2.216, 6.781], [7.29, 4.851, 10.249], [8.832, 8.602, 10.579], [2.336, 8.826, 7.517], [7.712, 0.788, 9.788], [1.753, 3.481, 10.208], [7.77, 0.373, 6.62], [4.191, 5.452, 6.147], [7.167, 3.528, 12.667], [1.474, 7.513, 7.994], [5.211, 1.798, 12.453], [8.383, 5.905, 6.441], [7.542, 0.557, 8.215], [5.347, 9.317, 7.967], [9.937, 8.491, 6.231], [5.214, 8.133, 9.082], [2.143, 9.734, 6.156], [0.54, 4.374, 12.344], [4.616, 8.693, 12.807], [4.058, 8.644, 10.095], [9.927, 9.793, 10.856], [5.153, 6.782, 8.167], [8.458, 3.424, 8.306], [2.693, 2.648, 12.452], [2.932, 2.97, 9.221], [3.308, 0.221, 11.618], [5.375, 6.476, 6.57], [9.791, 7.174, 14.44], [8.534, 5.994, 8.066], [2.345, 8.275, 11.894], [9.028, 3.075, 6.808], [7.554, 0.926, 13.03], [9.856, 4.995, 10.076], [8.937, 9.77, 6.321], [0.277, 6.93, 11.649], [9.098, 7.178, 5.694], [3.725, 9.862, 5.715], [1.899, 6.135, 7.214], [9.29, 0.615, 10.171], [8.52, 4.809, 9.177], [7.3, 8.74, 11.042], [2.922, 4.879, 6.975], [5.168, 9.394, 6.339], [10.449, 7.977, 7.686], [7.536, 9.953, 13.764], [0.84, 8.941, 5.452], [6.412, 7.742, 10.141], [0.736, 9.215, 10.098], [10.351, 9.918, 12.389], [1.993, 3.952, 11.747], [6.382, 10.398, 5.906], [2.355, 1.893, 8.167], [1.271, 7.833, 10.764], [4.055, 2.295, 10.166], [6.784, 2.049, 12.154], [8.192, 1.866, 6.112], [3.806, 1.748, 11.682], [2.261, 3.598, 6.183], [1.813, 7.032, 9.497], [8.988, 4.465, 5.957], [10.072, 5.465, 11.62], [7.223, 4.973, 11.886], [4.256, 2.964, 23.63], [8.108, 8.071, 16.637], [2.967, 4.717, 24.0], [8.254, 10.164, 16.568], [1.59, 4.716, 22.53], [0.468, 9.966, 22.234], [8.248, 6.459, 22.039], [8.242, 9.961, 22.039], [4.366, 4.652, 20.21], [4.252, 9.964, 23.631], [8.399, 5.134, 15.934], [5.721, 6.465, 22.232], [5.406, 8.214, 24.051], [9.628, 8.243, 20.225], [2.994, 9.964, 22.047], [5.796, 4.683, 18.79], [1.868, 4.713, 20.266], [0.635, 4.699, 18.477], [4.491, 2.904, 18.253], [8.212, 8.213, 23.992], [7.052, 1.132, 20.365], [9.614, 3.286, 18.1], [1.589, 8.217, 22.532], [4.365, 1.191, 20.09], [2.961, 1.214, 24.002], [3.116, 10.053, 19.85], [1.836, 8.299, 20.376], [4.258, 6.464, 23.628], [9.692, 4.782, 20.093], [6.841, 4.716, 22.525], [0.487, 5.394, 16.504], [10.653, 8.217, 24.055], [5.408, 4.715, 24.052], [2.964, 8.217, 24.003], [3.984, 1.966, 15.54], [7.096, 3.005, 18.585], [9.501, 9.964, 23.623], [2.998, 6.468, 22.046], [0.47, 2.967, 22.234], [5.717, 9.967, 22.235], [4.446, 6.217, 18.217], [9.503, 2.966, 23.624], [5.836, 1.229, 18.662], [0.272, 1.194, 18.306], [5.404, 1.216, 24.054], [3.079, 2.892, 19.912], [8.211, 1.217, 23.988], [10.651, 1.215, 24.052], [0.509, 8.296, 18.72], [9.629, 1.219, 16.598], [8.214, 4.718, 24.001], [2.714, 4.45, 17.176], [6.834, 1.216, 22.522], [8.244, 2.973, 22.04], [8.356, 9.892, 19.963], [0.473, 6.467, 22.239], [10.655, 4.714, 24.054], [1.87, 1.188, 20.442], [1.587, 1.216, 22.53], [9.502, 6.463, 23.626], [9.559, 1.266, 19.883], [1.796, 6.616, 18.522], [6.837, 8.216, 22.522], [7.021, 6.291, 18.473], [3.245, 6.444, 19.943], [7.1, 8.213, 20.332], [9.575, 9.799, 18.224], [2.996, 2.962, 22.048], [8.438, 6.506, 19.937], [5.718, 2.967, 22.234], [8.563, 3.093, 19.984], [4.284, 8.279, 19.774], [4.205, 10.192, 15.522], [2.287, 9.999, 14.829], [9.434, 6.709, 16.208], [7.129, 4.714, 20.427], [9.732, 6.584, 18.309], [4.093, 6.462, 13.173], [7.034, 9.982, 18.363], [4.487, 10.302, 17.897], [2.989, 5.214, 11.863], [2.281, 7.141, 14.306], [6.451, 9.883, 14.976], [5.709, 8.077, 18.093], [7.336, 8.776, 12.665], [8.092, 3.122, 16.437], [4.307, 8.125, 16.257], [1.638, 10.083, 18.398], [3.946, 5.072, 14.96], [1.541, 2.768, 18.526], [0.618, 8.824, 14.125], [2.508, 6.527, 16.322], [5.935, 4.188, 16.634], [4.157, 3.65, 16.261], [0.581, 8.055, 16.534], [8.917, 9.87, 14.641], [6.921, 1.327, 16.659]]}, "run_times": ["melt and quench of 2 cells with the learned potential PET-MAD, 64 runs (169 atoms): 2,068 to 5,326 s each on 4 vCPUs (AMD EPYC, Intel Xeon).", "r²SCAN relaxation, 127 runs (169 atoms): 461 to 5,617 s each on 16 vCPUs (AMD EPYC, Intel Xeon).", "HSE06 single point, 4 runs (169 atoms): 771 to 1,297 s each on 16 vCPUs (AMD EPYC, Intel Xeon)."]}